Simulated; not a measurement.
{"formula": "Pt5Cu3", "space_group": "R-3m", "property": "orbital make-up of the electronic states", "method": {"name": "r²SCAN, with Löwdin's projections of the states", "program": "our DFT code", "known_error": "In our tests on 61 crystals, our DFT code and VASP agreed within 0.05 eV on a centre and 1 point on a share nine times in ten, but another choice of orbitals often changes a share by 10 to 60% of itself, and typically moves a centre by 0.1 eV, or by 0.3 for an early metal's d and 0.7 for a metal's p."}, "notes": ["Our DFT code projects the states on free atoms' orbitals, made orthogonal by Löwdin's method, and our own script averages over energy, so counts and shares are approximate.", "A shell's centre is the mean energy of the middle 80% of its filled states, over all its element's atoms, and its marks are the means around their 10% and 90% points. Its count includes its share of the bonds, so a formally empty shell has one too.", "Energies are from the Fermi level, and states are counted down to −12 eV. A shell may have gaps between its marks, so its centre is a mean and needn't be a level. Weight in a distant band can pull a mark far out, and the centre too.", "Densities of states are of both spins, and are converged to about 5%, except beside narrow peaks and in dips. Those at the Fermi level are averaged over about 0.1 eV, so beside a steep edge they take in its tail.", "The rest of the states lies in shells that aren't named, such as most elements' outer s, or in no orbital, as between the atoms. Most metals' empty p shells aren't projected on, so their neighbours' counts and shares take in part of that weight.", "These states are calculated without spin–orbit coupling, which would split Pt 5d."], "values": {"filled_shells": {"Pt 5d": {"electrons_per_atom": 9.0, "centre_eV": -3.45, "lower_mark_eV": -6.1, "upper_mark_eV": -0.8}, "Cu 3d": {"electrons_per_atom": 9.8, "centre_eV": -2.24, "lower_mark_eV": -4.0, "upper_mark_eV": -0.9}}, "states_at_the_fermi_level_per_eV_per_atom": 0.51, "mean_states_per_eV_per_atom_in_ranges_from_the_fermi_level": {"−1.5 to 0 eV": 1.44, "−0.3 to 0 eV": 0.67, "0 to 0.3 eV": 0.53, "0 to 1.5 eV": 0.39}, "shares_at_the_fermi_level_percent": {"Pt 5d": 75, "Cu 3d": 10, "the rest": 14}, "states_at_the_fermi_level_per_eV_per_atom_of_its_element": {"Pt 5d": 0.62, "Cu 3d": 0.14}}, "structure": {"cell": {"a": 5.436, "c": 13.194}, "sites": [["Pt", "3a", 0, 0, 0], ["Pt", "3b", 0, 0, 0.5], ["Pt", "9d", 0.5, 0, 0.5], ["Cu", "9e", 0.5, 0, 0]], "relaxed_in": "r²SCAN", "starting_structure": "a calculated one from the Alexandria database"}, "ground_state": {"method": "r²SCAN", "program": "our DFT code", "energy_above_hull_meV_per_atom": 2, "magnetic_order": "none"}, "notes_on_the_results": {"notes": ["Within 1.5 eV of the Fermi level the density of states, per eV and atom and averaged over about 0.1 eV, is highest (2.04) at −0.95 eV. Within 1.5 eV of the Fermi level it is lowest (0.25) at the upper end of that range."]}, "run_times": {"this_property": ["Our DFT code, r²SCAN single point with density of states (8 atoms, 8×8×8 k-mesh, 15×15×15 k-mesh for the density of states): 16 s on 16 vCPUs (AMD EPYC)."]}}